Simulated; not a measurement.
{"formula": "BiMn3(BO3)4", "space_group": "C2", "property": "relaxed structure and formation energy", "method": {"name": "r²SCAN+U (U = 1.7 eV on Mn)", "program": "dft", "known_error": "On oxides and halides with a U in our tests, it missed measured formation enthalpies by 0.03 eV per atom and volumes by 1% on average. Its competing phases and elements may have used one too. Put on one zero, their energies agreed within 0.13 meV per atom in nine of ten, but about one magnetic run in fifty ended in another state."}, "notes": ["A learned potential took the relaxation's first steps, and DFT finished it. No distortion of lower symmetry was looked for, except any that an order of spins or orbitals brings, so the crystal may be unstable against one.", "The values with spin–orbit coupling rest on a further run, with no atom moved and the spins started along c. All the others leave it out. In our tests on four compounds of Pb, formation energies lay 0.12 eV per atom below measured enthalpies on average without the coupling, and 0.03 below with it.", "The hull is built from a list of measured and predicted phases of these elements, in the same method. Most of those were relaxed by a learned potential and then loosely by DFT, which in a few left the potential's cell as it was.", "The energies of the metals with a U, and of O₂, F₂ and Cl₂, each have a shift that is fitted to measured formation enthalpies.", "A label such as Mn1 counts that element's sites, in the structure's order.", "Our list of phases has no other structure of this formula, so none was compared.", "In our tests on oxides, the gap in r²SCAN with a U missed measured ones by 0.5 eV on average, and was about as often too wide as too narrow.", "r²SCAN+U can choose the wrong magnetic order, or give one to a crystal that really has none.", "With a U, an order of the d orbitals can distort a crystal far more than it really does."], "caution": "Some of these results are doubtful; see the notes after them.", "values": {"formation_energy_eV_per_atom": -2.266, "energy_above_hull_meV_per_atom": 24, "band_gap_eV": 1.35, "gap_is_direct": false, "least_direct_gap_eV": 1.38, "density_g_per_cm3": 4.93, "volume_Å3_per_atom": 10.26, "magnetic_order": "ferrimagnetic", "kind_of_order_is_decided_in_this_method": false, "net_moment_μB_per_formula_unit": 4.0, "formation_energy_with_spin_orbit_eV_per_atom": -2.24, "band_gap_with_spin_orbit_eV": 1.34, "dimensions_of_bonding": 3, "is_polar": true, "nearest_neighbours_Å": {"B–O": 1.36, "Mn–O": 1.9, "Bi–O": 2.32}, "neighbours": {"Bi": "8 O (6 at 2.32 to 2.51 and 2 at 2.91 Å) [2 more O at 3.23 Å]", "Mn1": "6 O (2 at 1.91, 2 at 1.93 and 2 at 2.28 Å) [MnO₆ octahedron, uneven bonds, angles 79 to 95°]", "Mn2": "6 O at 1.90 to 2.32 Å [MnO₆ octahedron, uneven bonds, angles 77 to 102°]", "B1, B2 and B3": "3 O at 1.36 to 1.40 Å", "O1 and O2": "1 B at 1.38 to 1.40 Å and 2 Mn at 1.97 Å", "O3": "1 B at 1.37 Å and 2 Mn at 1.90 and 2.28 Å", "O4 and O7": "1 B at 1.36 to 1.38 Å, 1 Mn at 1.91 Å (B–O–Mn 132 to 137°) and 1 Bi at 2.42 to 2.51 Å", "O5": "1 B at 1.36 Å, 1 Mn at 2.14 Å and 1 Bi at 2.32 Å", "O6": "1 B at 1.38 Å, 2 Mn at 1.93 and 2.32 Å and 1 Bi at 2.91 Å"}, "shortest_distances_of_other_pairs_Å": {"Bi–B": 3.02, "Mn–Mn": 3.08, "Bi–Mn": 3.76}, "lowest_mixture_of_other_formulas": [{"formula": "BiB3O6", "space_group": "Pca2_1", "share_of_atoms": 0.5, "formation_energy_eV_per_atom": -2.396, "structure_is_from": "the Materials Project"}, {"formula": "Mn7BO12", "space_group": "I4_1/acd", "share_of_atoms": 0.333, "formation_energy_eV_per_atom": -2.103, "structure_is_by_analogy": true}, {"formula": "MnBO3", "space_group": "C2/c", "share_of_atoms": 0.167, "formation_energy_eV_per_atom": -2.346, "structure_is_from": "the Materials Project"}], "energy_above_that_mixture_meV_per_atom": 24}, "structure": {"cell": {"a": 7.41, "b": 9.269, "c": 6.497, "beta": 113.15}, "sites": [["Bi", "2a", 0, 0, 0], ["Mn", "2a", 0, 0.4293, 0], ["Mn", "4c", 0.2195, 0.7622, 0.541], ["B", "2b", 0, 0.043, 0.5], ["B", "2b", 0, 0.4779, 0.5], ["B", "4c", 0.2174, 0.7169, 0.0546], ["O", "2b", 0, 0.6291, 0.5], ["O", "2b", 0, 0.8941, 0.5], ["O", "4c", 0.0871, 0.4104, 0.3761], ["O", "4c", 0.092, 0.1101, 0.381], ["O", "4c", 0.161, 0.7973, 0.195], ["O", "4c", 0.1959, 0.2787, 0.0762], ["O", "4c", 0.2, 0.5683, 0.038]], "relaxed_in": "r²SCAN+U (U = 1.7 eV on Mn)", "before_relaxation": {"source": "a calculated one from the Alexandria database", "space_group": "R32", "cell": {"a": 9.728, "c": 7.817}, "sites": [["Bi", "3a", 0, 0, 0], ["Mn", "9d", 0.5476, 0, 0], ["B", "3b", 0, 0, 0.5], ["B", "9e", 0.4512, 0, 0.5], ["O", "9e", 0.5942, 0, 0.5], ["O", "9e", 0.8575, 0, 0.5], ["O", "18f", 0.0203, 0.2095, 0.1832]]}}, "notes_on_the_results": {"notes": ["The crystal's relaxation began in space group R32 with 20 atoms in the primitive cell, and didn't keep that symmetry.", "Through its 8 O, Bi shares edges with 3 Mn and 2 B, and corners with 4 Mn and 4 B. Through its 6 O, Mn1 shares edges with 1 Bi and 2 Mn, and corners with 2 Bi and 6 B. Through its 6 O, Mn2 shares edges with 1 Bi and 2 Mn, and corners with 1 Bi and 6 B. Through its 3 O, B1 shares corners with 2 Bi and 4 Mn. Through its 3 O, B2 shares corners with 6 Mn. Through its 3 O, B3 shares an edge with 1 Bi, and corners with 1 Bi and 4 Mn.", "The formation energy is relative to rhombohedral Bi, Mn's fitted energy, α-rhombohedral B and O₂'s fitted energy.", "The magnetic order is undecided, since most of the net moment is that of Mn spins, alone or in chains or layers, on which the other spins' couplings largely cancel, and no order was obtained that differs only in that these alternate.", "Against the structure on which the magnetic orders were first compared, the lowest one's relaxation strains the crystal by up to 6.3% and shifts atoms by up to 0.14 Å.", "Occupations of the d shells' natural orbitals, out of 1 for each spin, with U = 1.7 eV on Mn: Mn1, majority 1.00 × 2, 0.99, 0.98, 0.44 and minority 0.24, 0.13, 0.08, 0.06, 0.05; Mn2, majority 1.00 × 2, 0.99, 0.98, 0.43 and minority 0.23, 0.14, 0.08, 0.06, 0.05.", "The electrons with a U may settle in several states, and this is the lowest that a search found in this cell. The orbitals with a U have less symmetry than the starting structure, and the atoms were free to follow.", "The band gap is indirect, from a point near k = (0.29, 0.66, −0.42) to the zone-boundary point k = (0, 0, 0.5). Both edges of the gap belong to the majority spin. The least direct gap within one spin lies at the zone-boundary point k = (0, 0, 0.5). Here k is in the reciprocal axes of the conventional cell."]}, "run_times": {"relaxation_and_ground_state": ["The learned potential PET-OMat, first guess at the structure, which DFT may not use (20 atoms): 9 s on 4 vCPUs (Intel Xeon).", "r²SCAN+U single point, 8 runs (20 atoms, spin-polarised): from 20 s to 67 s (both of those: 54 k-points) on 4 vCPUs (AMD EPYC), summing to 4.4 min.", "r²SCAN+U single point, 37 runs (spin-polarised): from 14 s (20 atoms, 96 k-points, light settings) to 1.7 min (40 atoms, 100 k-points) on 16 vCPUs (AMD EPYC), summing to 23 min.", "r²SCAN+U search for the lowest filling of the orbitals, 2 runs (20 atoms, spin-polarised, light settings): 24 s (12 k-points) and 51 s (3×3×3 k-mesh) on 4 vCPUs (AMD EPYC).", "r²SCAN+U search for the lowest filling of the orbitals (40 atoms, 9 k-points, spin-polarised, light settings): 21 s on 16 vCPUs (AMD EPYC).", "r²SCAN+U relaxation, 9 runs (spin-polarised): from 28 s (20 atoms, 6×6×6 k-mesh, 6 steps) to 6.2 min (40 atoms, 108 k-points, 12 steps) on 16 vCPUs (AMD EPYC), summing to 18 min.", "r²SCAN+U single point, 2 runs (40 atoms, 80 k-points, spin-polarised, light settings): 27 s to 1.7 min each on 16 vCPUs (AMD EPYC).", "r²SCAN+U single point with band energies, 4 runs (20 atoms, spin-polarised): from 10 s (36 k-points, bands at 17 k-points) to 66 s (180 k-points, bands at 199 k-points) on 16 vCPUs (AMD EPYC), summing to 2.9 min.", "r²SCAN+U+SOC single point with band energies (20 atoms, 36 k-points, bands at 17 k-points): 2.1 min on 16 vCPUs (AMD EPYC).", "Together these used 13 vCPU-hours."]}}